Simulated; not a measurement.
{"formula": "BaIrSn2", "space_group": "Cmcm", "property": "plasma frequency and Fermi velocity", "method": {"name": "r²SCAN", "program": "The DFT code and BoltzTraP2 26.3.1", "known_error": "In our tests on 28 metals, its plasma frequencies missed the measured ones by 13% in the median and were mostly too high, most of all in the magnets Fe and FeSn, at 1.7 and 2.6 times the measured."}, "notes": ["BoltzTraP2 interpolated the bands from 2889 irreducible k-points. The sums over the Fermi surface are at 300 K, without spin–orbit coupling. The plasma frequency is Drude's, unscreened. All electrons are taken to have one mean free path λ, which isn't calculated. Correlations that make electrons heavier are left out."], "values": {"plasma_frequency_eV": 3.94, "rms_fermi_velocity_1e5_m_per_s": 6.12, "resistivity_times_mean_free_path_1e-16_ohm_m2": 20.0, "lowest_plasma_frequency_eV": 2.82, "highest_plasma_frequency_eV": 4.64, "resistivity_times_mean_free_path_along_best_axis_1e-16_ohm_m2": 14.8, "resistivity_times_mean_free_path_along_worst_axis_1e-16_ohm_m2": 33.6}, "structure": {"cell": {"a": 4.391, "b": 12.666, "c": 7.71}, "sites": [["Ba", "4c", 0, 0.0528, 0.25], ["Ir", "4c", 0, 0.7823, 0.25], ["Sn", "8f", 0, 0.3328, 0.0516]], "relaxed_in": "r²SCAN", "starting_structure": "a calculated one from the Alexandria database"}, "ground_state": {"method": "r²SCAN", "program": "dft", "energy_above_hull_meV_per_atom": 0, "magnetic_order": "none"}, "notes_on_the_results": {"notes": ["The plasma frequency is 4.64 eV along a, 4.13 along c and 2.82 along b, with a root mean square of 3.94. On their own k-mesh, these sums have 0.43 states per eV and atom at the Fermi level.", "The resistivity times λ is 14.8 × 10⁻¹⁶ Ω m² along a, 18.9 along c and 33.6 along b, with a harmonic mean of 20.0."]}, "run_times": {"this_property": ["r²SCAN single point with band energies (8 atoms, 240 k-points, bands at 83 k-points): 29 s on 4 vCPUs (AMD EPYC).", "r²SCAN single point with band energies, 9 runs (8 atoms, 240 k-points): from 14 s (bands at 320 k-points) to 43 s (bands at 1,445 k-points) on 16 vCPUs (AMD EPYC), summing to 3.3 min.", "BoltzTraP2, band interpolation and Boltzmann transport, 5 runs (8 atoms, 5 bands): from 4 s (192 irreducible k-points) to 45 s (2,889 irreducible k-points) on 4 vCPUs (Intel Xeon), summing to 69 s.", "Together these used 60 vCPU-minutes."]}}